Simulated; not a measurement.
{"step": "MoO(acac)* → MoO* + acac*", "abbreviations": {"acac": "acetylacetonate, C5H7O2"}, "face": "Mo(321)", "about": "Part of a network of reactions for the thermal atomic layer deposition of Mo on itself. The slab was cut from the crystal at rev-vdW-DF2's lattice (a = 3.149 Å), and is 8.2 Å thick, with its lowest 45% of atoms held. It has narrow (110) terraces, between close-packed steps. In rev-vdW-DF2's tests of this slab with Cl, CO and an adatom, a finer k-mesh than the energies' moved an energy of adsorption by up to 0.02 eV (0.9%), a wider cell (where the site was the same) by 0.010 eV (0.5%), and more held layers by 0.007 eV (0.4%), where the percentages are of those energies' mean size.", "method": "Plane-wave PAW DFT in our DFT code. rev-vdW-DF2 made the structures and vibrations, from starts that learned potentials proposed, and r²SCAN+rVV10, optB88-vdW and RPBE are single points on those structures. optB88-vdW is close kin to rev-vdW-DF2, so their agreement shows little, and RPBE has no dispersion, so it binds large fragments too weakly. A star marks what is adsorbed. Each fragment is alone in its cell on a clean face, where a film that grows is crowded and rough. Energies are electronic, with no zero-point energy unless they say so. The slab is Mo66, with its lowest 30 atoms held, in a cell of 1.11 nm² by 27.5 Å, with a dipole correction. Its k-mesh is 2×2 shifted for structures and 3×3 for energies, which are extrapolated from a Gaussian smearing of 0.2 eV. Each energy had a search for lower electronic states. rev-vdW-DF2's also tested for a magnet, and the other methods have spin only where it found one. Wavenumbers are with the slab held still, so by the reduced mass the stretch of a bond to one of its atoms is too low, by up to about half where that atom is much the lighter. Reactants and products are each at their lowest found, and apart, from runs that aren't among those timed here. Atoms count as bonded within 1.22 times the sum of their covalent radii plus 0.1 Å, and hollows of different stacking aren't told apart.", "search": "The learned potential PET-MAD began 32 scans, and refined the lowest, which it also tried at 24 other places. Another learned potential climbed from 32 copies of the lowest tops. A second search began from a low pose of MoO(acac)* that DFT had relaxed. DFT tried 4 of the lowest paths, and a lower one may exist. Moves between sites and conformers are taken to be faster than the step. One calculator jumped between all these structures, which is the likely cause of any warning on its trajectory's energy.", "known_errors": ["Against 15 barriers of small molecules on Ru, Rh, Ir and NiAl, derived from measurements (three are those of functionals that match molecular beams, one of them RPBE), the mean absolute error was 0.41 eV (46% of the mean size) in rev-vdW-DF2, 0.50 (55%) in r²SCAN+rVV10, 0.35 (39%) in optB88-vdW and 0.16 (18%) in RPBE. On average rev-vdW-DF2 put the 7 from the gas 0.56 eV (77%) too low, the 5 splittings on the surface 0.29 eV (31%) too low and the 3 recombinations 0.28 eV (22%) too high. In rev-vdW-DF2, 29 differences between them of over 0.2 eV (0.87 on average) were 58% off, and 86% had the right sign. So rev-vdW-DF2 missed our pass mark (0.2 eV and 25%, with differences under 50% off and 85% right in sign). RPBE met it. Trends between faces are barely tested. No measured case had a halogen, a precursor or a large ligand, or was on Mo or a silicide.", "In all 26 whole reactions that were checked against tabulated enthalpies (of metal halides, carbonyls and RuO₄), all four methods put the way from the gaseous precursor to the film too far uphill, by a mean 1.6 to 1.9 eV a molecule (47% to 57% of the mean size). Their spread doesn't show this error, and how it's shared among the steps is unknown.", "A random 162 steps were searched again on PET-MAD alone, about three times as hard and from another seed. In rev-vdW-DF2 its top was over 0.1 eV lower (about 14% of a typical barrier) in 24, and that much higher in 11. Only 10 of the lower ones were converged saddles that lead to the products, and those were at most 0.5 eV lower.", "As a test of the program alone, VASP made r²SCAN+rVV10 single points on the same structures for 1099 steps of smaller fragments without spin. Its barriers differed from our DFT code's by a mean 0.004 eV (0.6% of their mean size), and by at most 0.03."], "outcome": "The top is a saddle that was converged on DFT's forces, with a negative curvature along its mode. DFT relaxations from its two sides gave the structures before and after it. Those could stop at 0.05 eV/Å, so either may be a shelf and no true minimum.", "top_above_the_reactants_eV": {"rev-vdW-DF2": 0.67, "r²SCAN+rVV10": 0.77, "optB88-vdW": 0.54, "RPBE": 0.21, "range": "0.56 eV, 102% of their mean size (0.23 eV without RPBE)"}, "reaction_energy_eV": {"rev-vdW-DF2": 0.17, "r²SCAN+rVV10": 0.23, "optB88-vdW": 0.18, "RPBE": -0.06, "range": "0.29 eV, 181% of their mean size (0.06 eV without RPBE)", "signs": "differ, but only by RPBE's"}, "rates": {"about": "By transition-state theory, at kT/h over the highest in free energy of the top and the two sides, with no tunnelling, diffusion or count of equivalent paths. Where two fragments meet, a constant is per site, and is to be multiplied by both coverages. The adsorbate's atoms vibrate harmonically on a rigid slab, with imaginary modes and those under 50 cm⁻¹ raised to that, which understates the entropy of what is loosely bound.", "°C": [200, 300, 400], "forward": {"rev-vdW-DF2_zero_point_change_to_the_top_eV": 0.02, "rev-vdW-DF2_prefactor_over_the_top_at_300_°C_per_s": "2.5e+13", "log10_rate_constant_per_s": {"rev-vdW-DF2": [6.0, 7.3, 8.2], "r²SCAN+rVV10": [4.9, 6.4, 7.4], "optB88-vdW": [7.3, 8.4, 9.2], "RPBE": [10.9, 11.4, 11.7], "range": [6.0, 5.0, 4.3], "range_without_RPBE": [2.4, 2.0, 1.8]}}, "backward": {"rev-vdW-DF2_zero_point_change_to_the_top_eV": 0.02, "rev-vdW-DF2_prefactor_over_the_top_at_300_°C_per_s": "3.4e+13", "log10_rate_constant_per_s": {"rev-vdW-DF2": [8.0, 9.0, 9.7], "r²SCAN+rVV10": [7.5, 8.6, 9.4], "optB88-vdW": [9.5, 10.2, 10.7], "RPBE": [10.5, 11.1, 11.4], "range": [3.0, 2.5, 2.0], "range_without_RPBE": [2.0, 1.6, 1.3]}}}, "in_rev-vdW-DF2": {"apart": {"MoO(acac)*": "Mo to 6 Mo; C to 1 Mo (×2); O to 3 Mo (×2); O to 2 Mo", "MoO*": "Mo to 6 Mo; O to 2 Mo", "acac*": "C to 1 Mo; O to 2 Mo (×2); C to 2 Mo (×2)"}, "along_the_path": {"before": {"eV_against_the_top_on_the_structures_mesh": -0.56, "parting_Mo1–C8_Å": 2.38, "bonded": "Mo to 6 Mo; C to 1 Mo; O to 3 Mo; O to 2 Mo (×2)"}, "top": {"eV_against_the_top_on_the_structures_mesh": 0.0, "parting_Mo1–C8_Å": 3.02, "bonded": "Mo to 6 Mo; O to 2 Mo (×3)"}, "after": {"eV_against_the_top_on_the_structures_mesh": -0.38, "parting_Mo1–C8_Å": 6.3, "bonded": "Mo to 6 Mo; O to 2 Mo (×3)"}}, "at_the_top": {"bonds_to_the_slab_Å": {"Mo1–Mo(s)": [2.45, 2.56, 2.82, 2.88, 3.04, 3.12], "O7–Mo(s)": [2.17, 2.18], "O15–Mo(s)": [2.17, 2.18], "O16–Mo(s)": [2.03, 2.07]}, "own_bonds_Å": {"C2–C6": 1.49, "C6–O7": 1.32, "C6–C8": 1.41, "C8–C10": 1.41, "C10–C11": 1.5, "C10–O15": 1.33, "Mo1–O16": 2.07}, "bader_charge_e": -1.77, "bader_charges_e": {"Mo1": 0.35, "C2": 0.02, "C6": 0.62, "O7": -1.18, "C8": -0.09, "C10": 0.6, "C11": 0.02, "O15": -1.17, "O16": -1.12}, "work_function_eV": {"clean": 4.45, "with_it": 3.68}, "d_band_centre_of_the_bonded_atoms_when_clean_eV": -0.18, "largest_move_of_a_slab_atom_Å": 0.14, "wavenumbers_cm-1": "74i 56 91 103 110 137 151 156 175 179 200 233 243 301 303 348 374 401 446 479 514 527 632 790 894 906 974 988 997 1000 1144 1244 1288 1316 1343 1347 1394 1402 1414 1433 1488 2851 2899 2947 2951 3035 3038 3083", "structure_Å": "Mo1 0.00 0.00 0.73; C2 3.39 -0.35 3.08; H3 4.35 -0.18 3.59; H4 3.60 -1.06 2.25; H5 2.68 -0.82 3.78; C6 2.86 0.92 2.52; O7 3.65 1.56 1.68; C8 1.58 1.42 2.86; H9 1.03 0.85 3.60; C10 1.06 2.69 2.54; C11 -0.19 3.21 3.18; H12 -0.86 3.63 2.42; H13 -0.71 2.43 3.75; H14 0.08 4.04 3.87; O15 1.71 3.55 1.76; O16 -1.49 -1.24 1.45; Mo(s) -0.97 0.02 -1.53; Mo(s) 1.08 -1.88 -1.41; Mo(s) 2.00 0.56 -0.76; Mo(s) -0.05 2.41 -0.74; Mo(s) -2.97 -0.77 0.13; Mo(s) -0.89 -2.66 0.07; Mo(s) 4.98 0.95 0.08; Mo(s) 2.97 2.92 0.12; Mo(s) 1.01 4.73 0.07"}}, "run_times": ["a search for a fragment's poses with the learned potential PET-MAD (82 atoms): 906 s on 16 vCPUs (Intel Xeon).", "a search for a step's saddles with the learned potential PET-MAD, 2 runs (82 atoms): 1,507 to 1,967 s each on 16 vCPUs (AMD EPYC, Intel Xeon).", "rev-vdW-DF2 search for a saddle and its ends in our DFT code, with the learned potential PET-MAD choosing the steps, 3 runs (82 atoms): 665 to 2,005 s each on 16 vCPUs (AMD EPYC, Intel Xeon).", "rev-vdW-DF2 relaxation of a slab in our DFT code (66 atoms): 29 s on 16 vCPUs (AMD EPYC).", "rev-vdW-DF2 single point on a slab in our DFT code, with a search for lower electronic states, 3 runs (66 to 82 atoms): 27 to 563 s each on 16 vCPUs (AMD EPYC, Intel Xeon).", "r²SCAN+rVV10 single point on a slab in our DFT code, with a search for lower electronic states, 2 runs (66 to 82 atoms): 185 to 310 s each on 16 vCPUs (AMD EPYC).", "optB88-vdW single point on a slab in our DFT code, with a search for lower electronic states, 2 runs (66 to 82 atoms): 40 to 113 s each on 16 vCPUs (AMD EPYC).", "RPBE single point on a slab in our DFT code, with a search for lower electronic states, 2 runs (66 to 82 atoms): 35 to 122 s each on 16 vCPUs (AMD EPYC, Intel Xeon).", "searches for saddles and their ends with a learned potential, and not DFT (82 atoms): 13 s on one shared H100.", "rev-vdW-DF2 force constants of an adsorbate by finite differences in our DFT code, 3 runs (82 atoms): 666 to 1,615 s each on 16 vCPUs (AMD EPYC, Intel Xeon)."]}